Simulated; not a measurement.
{"formula": "NpBr4", "space_group": "C2/m", "property": "one free layer's structure and bands, and the energy to peel it off the crystal", "method": {"name": "r²SCAN+rVV10, with HSE06 for the gap that is marked so", "program": "dft", "known_error": "Layers with moments or a Hubbard U are all but untested against measurement, and in our tests of r²SCAN+rVV10 on others its exfoliation energies lay within the wide scatter of measurements for three crystals and 35% under the one measurement for a fourth, the gaps of 11 monolayers were on average a fifth narrower than tunnelling spectra give on a substrate (which itself narrows them), and the ionisation energies of three dichalcogenides were within 0.15 eV of the usual values on a substrate, so that with the narrow gaps their affinities came out 0.4 to 0.6 eV too large, while wide-gap BN's ionisation energy was 1.5 eV too small. Those tests were all without HSE06."}, "notes": ["The f electrons may fill other orbitals in each run in HSE06 or with spin–orbit coupling, which isn't checked, so those gaps are less sure.", "The layer's other figures leave out spin–orbit coupling.", "The free layer keeps the order of spins that it has within the crystal, and no other was tried.", "The shortest contact between the crystal's layers is Br–Br.", "The layer was relaxed with about 14 Å of vacuum between its images, keeping its symmetry, and wasn't tested for distortions or unstable vibrations. Its cell is converged to about 0.3% by its stress, with any steps made between relaxations in fixed cells.", "The space group and the ground state are the bulk crystal's, as are the sizes of the errors in the later notes, though their warnings about the method hold for the layer too.", "The remaining notes are on the crystal's structure and ground state.", "A partly filled 5f shell has several states in r²SCAN, and a calculation can end in one that is up to 0.1 eV per atom above the lowest, with another gap and another ranking of the magnetic orders.", "The ground state's moments on neptunium are the spins alone, without the orbital moments that spin–orbit coupling brings. The real moments on neptunium, and their order, may be quite different, or they may vanish.", "r²SCAN puts the filled 5f levels of neptunium too high and the empty ones too low, so the real gap may be much wider than r²SCAN's, as it was by 1.5 to 2 eV in our tests of three dioxides.", "With spin–orbit coupling a gap in r²SCAN+rVV10 is usually too narrow, so it needn't be nearer the real one than the gap without.", "r²SCAN+rVV10 can choose the wrong magnetic order, or give one to a crystal that really has none."], "caution": "Some of these results are doubtful; see the notes after them.", "values": {"exfoliation_energy_meV_per_Å2": 10.6, "exfoliation_energy_meV_per_atom": 52, "layer_band_gap_eV": 1.07, "layer_gap_is_direct": true, "layer_valence_top_at": "Γ", "layer_conduction_bottom_at": "Γ", "layer_band_gap_hse06_eV": 2.25, "layer_band_gap_with_spin_orbit_eV": 1.0, "layer_ionisation_energy_eV": 7.13, "layer_electron_affinity_eV": 6.06, "layer_magnetic_order": "ferromagnetic", "layer_net_moment_μB_per_formula_unit": 3.0, "layer_thickness_between_outermost_nuclei_Å": 4.83, "layer_strain_when_freed_percent": {"least": -0.5, "greatest": 0.3}, "layer_spacing_in_the_crystal_Å": 6.86, "shortest_contact_between_layers_Å": 3.79}, "structure": {"free_layer": {"layer_group_in_its_standard_setting": "c2/m11", "cell": {"a": 7.089, "b": 7.089, "gamma": 103.47}, "columns": ["element", "x", "y", "height_Å", "moment_within_its_sphere_μB"], "atoms": [["Np", 0.301, 0.699, -0.399, 2.93], ["Np", 0.699, 0.301, 0.399, 2.93], ["Br", 0.1478, 0.8522, -2.417, -0.06], ["Br", 0.5389, 0.4611, -1.773, -0.05], ["Br", 0.0398, 0.3428, -1.234, -0.04], ["Br", 0.6572, 0.9602, -1.234, -0.04], ["Br", 0.3428, 0.0398, 1.234, -0.04], ["Br", 0.9602, 0.6572, 1.234, -0.04], ["Br", 0.4611, 0.5389, 1.773, -0.05], ["Br", 0.8522, 0.1478, 2.417, -0.06]], "relaxed_in": "r²SCAN+rVV10"}, "bulk_crystal": {"cell": {"a": 11.186, "b": 8.754, "c": 6.936, "beta": 98.47}, "sites": [["Np", "4i", 0.1955, 0, 0.4464], ["Br", "4i", 0.0603, 0, 0.7574], ["Br", "4i", 0.3346, 0, 0.1696], ["Br", "8j", 0.1389, 0.3063, 0.3108]], "relaxed_in": "r²SCAN+rVV10", "starting_structure": "a calculated one, made by putting other elements into a structure from the Materials Project or the Crystallography Open Database and relaxing it with the learned potential PET-OMat"}}, "ground_state": {"method": "r²SCAN+rVV10", "program": "dft", "energy_above_hull_meV_per_atom": 10, "magnetic_order": "ferromagnetic", "kind_of_order_is_decided_in_this_method": false}, "notes_on_the_results": {"notes": ["Where the edges lie is less sure than the gap, since other valleys may come close.", "In HSE06, by the DFT code, at the same positions and without spin–orbit coupling, the layer's gap is 2.25 eV. The crystal's gap in HSE06 is 2.09 eV.", "In the DFT code's r²SCAN+rVV10, the layer's gap is 1.00 eV with spin–orbit coupling and 1.07 eV without. The run with the coupling was started with the spins along the layer's normal.", "The layer keeps about the crystal's gap, which suggests that its f electrons fill the same orbitals. If they don't, the exfoliation energy may be far off.", "The remaining notes are on the crystal's structure and ground state.", "The crystal lies 10 meV per atom above another structure of this formula, one built by analogy with a form of ThBr₄, in space group I4_1/a.", "The magnetic order is undecided, since the lowest states are too close to rank with confidence.", "The magnetic order is in doubt, since the runs that ranked the orders may have filled the orbitals differently."]}, "run_times": {"this_property": ["r²SCAN+rVV10 single point, 11 runs (10 atoms, spin-polarised): from 64 s to 8.9 min (both of those: 150 k-points) on 16 vCPUs (AMD EPYC), summing to 30 min.", "r²SCAN+rVV10 single point (10 atoms, 16 k-points, spin-polarised, cell with vacuum): 3.1 min on 4 vCPUs (AMD EPYC).", "r²SCAN+rVV10 relaxation in a fixed cell, 4 runs (10 atoms, 25 k-points, spin-polarised, cell with vacuum): from 2.3 min (4 steps) to 4.4 min (8 steps) on 16 vCPUs (AMD EPYC), summing to 13 min.", "r²SCAN+rVV10 single point with band energies, 5 runs (10 atoms, spin-polarised, cell with vacuum): from 92 s (9 k-points, bands at 11 k-points) to 2.0 min (16 k-points, bands at 26 k-points) on 16 vCPUs (AMD EPYC), summing to 8.7 min.", "HSE06 single point with band energies, 2 runs (10 atoms, 9 k-points, bands at 5 k-points, spin-polarised, cell with vacuum): 4.2 to 6.8 min each on 32 vCPUs (AMD EPYC).", "HSE06 single point with band energies, 2 runs (10 atoms, 3×3×3 k-mesh, bands at 3 k-points, spin-polarised): 3.4 to 3.9 min each on 16 vCPUs (AMD EPYC).", "PBEsol+U single point, 4 runs (10 atoms, spin-polarised): from 9 s (9 k-points) to 34 s (4 k-points, cell with vacuum) on 4 vCPUs (AMD EPYC), summing to 72 s.", "PBEsol+U search for the lowest filling of the orbitals, 2 runs (10 atoms, spin-polarised, light settings): 89 s (4 k-points, cell with vacuum) and 1.7 min (9 k-points) on 4 vCPUs (AMD EPYC).", "r²SCAN+rVV10+SOC single point with band energies (10 atoms, 9 k-points, bands at 11 k-points, cell with vacuum): 3.4 min on 16 vCPUs (AMD EPYC).", "Together these used 23 vCPU-hours."]}}